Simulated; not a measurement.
{"property": "formation energy and charge levels of a defect in a 2D semiconductor or insulator", "host": "monolayer WSSe (Janus 2H)", "formula": "WSSe", "defect": "a vacancy on a site of S beside a vacancy on a site of S in the same plane of atoms", "symbol": "v_S–v_S", "series": ["Atoms on a site of S, beside a vacancy on a site of S in the same plane of atoms, in monolayer WSSe, with what is put in changing", "Monolayers with a vacancy on the site of an anion beside a vacancy on the site of an anion in the same plane of atoms, with the host changing"], "method": "Plane-wave PAW DFT in our DFT code, on a free-standing monolayer that repeats only in its plane, with no symmetry and no vibrations. r²SCAN+rVV10 made 60 rough relaxations in a cell of 48 sites at one k-point, from different sites, remade bonds, random moves and net spins, and from the lowest neutral shapes among 120 relaxations in the learned potential PET-MAD and in another. r²SCAN+rVV10 relaxed the lowest few at each charge in the main cell of 108 sites at Γ, and HSE06, which has no dispersion here, relaxed the lowest few of those, and each charge's shape at the next. r²SCAN+rVV10 also tried HSE06's lowest. rev-vdW-DF2 relaxed only r²SCAN+rVV10's lowest, or failing that HSE06's. Each of these three functionals has its own lattice, which is held. Forces were brought under 0.025 eV/Å. The charges from −2 to +2 were tried. The screened hybrid is a single point on HSE06's structure. It is r²SCAN with a share of exact exchange that follows the sheet's calculated screening, from 7% at short range to 100% at long range. Spin–orbit coupling is only in the values that name it, which are single points with any moment along the normal. Each listed charge's lowest state in the main cell was tested by our DFT code's search for lower electronic states. A charged cell is corrected to a lone defect by our own form of the dielectric-slab correction (after Komsa and others, Phys. Rev. X 4, 031044), with r²SCAN+rVV10's static polarisabilities and the far atoms' potentials.", "lab_check_and_known_error": "This kind missed its lab check for levels, sites and ionisation energies, and passed it for the type of doping. The levels were measured by tunnelling in Mo and W dichalcogenides on substrates, while these sheets are free, and are themselves uncertain by 0.1 to 0.35 eV. With spin–orbit shifts added, HSE06's one-electron levels missed 21 measured depths by 0.30 eV on average (14% of the gap, against a mark of 10%), mostly by being shallower, and ordered 87% of clearly different pairs rightly. Its charge transition levels missed 12 by 0.29 eV (15%), the screened hybrid's by 0.27 (14%), and both ordered only 55% rightly. HSE06 had the measured type of doping in 24 of 26 cases, and the site, shape or spin in 10 of 14, some of them measured on thicker crystals, and two hosts' ionisation energies missed by 3% on average. Before doubtful measurements were set aside those were 25 of 29, 10 of 15 and, for three hosts, 6%. No formation energy was checked against a measurement. In r²SCAN+rVV10, and mostly in Mo and W dichalcogenides, a cell about twice as large moved formation energies and levels by 0.02 eV on average (under 1% of the mean energy or gap), though a shallow carrier's can move by 0.2. In that functional VASP repeated 49 formation energies to 0.02 eV on average (0.7% of their mean size), and 99 levels to under 0.01 eV (0.3% of the gap). In 59 cases from across this kind, a search with three times the starts found an HSE06 state that was over 0.1 eV lower (4% of a typical gap) at 10 of 195 charges, by up to 0.85 eV, though at none in a Mo or W dichalcogenide.", "definitions": "A defect counts as named while its guests stay near their sites and no other atom leaves its own by most of a bond. Other defects of the same atoms, such as swaps, weren't searched in full. Charge transition levels are thermodynamic, between the lowest shapes and spins found at each charge, and include the weakly screened energy of charging a sheet in vacuum. Of the band gaps, only the screened hybrid's and G₀W₀'s have that energy too, so a level just beyond another method's edge (a negative depth) can be inside a free sheet's gap. The screened hybrid's depths can be a few tenths of an eV too large, as its gap is mostly wider than G₀W₀'s and lacks spin–orbit coupling. A substrate or a dielectric would narrow the gap, and make donors and acceptors shallower. A carrier spreads over the cell if its mean weight on the outer half of the atoms is over 60% of that on all. A charge that is only such a carrier isn't counted, and a method that doesn't hold a charge has no value for its levels. A defect that is positive at mid-gap acts as a donor, and one that is negative as an acceptor, while a neutral one may still be a deep trap. There two charges are given where a level lies within 0.1 eV, and a neutral defect's spread carrier counts as given up. The screening length is 2π times the in-plane polarisability. One-electron levels are Kohn–Sham eigenvalues above that method's valence band, aligned by the far atoms with no charge correction. They're among the ten bands on either side of the last filled one, less those that spread over the cell. Without spin or spin–orbit coupling each holds two electrons. HSE06's solid reservoirs have r²SCAN+rVV10's cells, which are scaled to its own minimum unless they hold layers, chains or molecules. In a limit that is rich in one of the host's elements, the monolayer sets the other's, and no further compound is considered. A method in which the monolayer is unstable against its elements has no such limits. Heights count from the bent sheet, and nearest atoms are in Å from the defect's middle, with z along the normal. Moments are Hirshfeld's. A small v is a vacancy.", "notes": ["At the charge +2, HSE06 didn't hold a further hole at the defect.", "In HSE06 the level to the charge -2 lies well inside the conduction band, and isn't listed.", "In the screened hybrid the charge +1 is stable over less than 0.15 eV, which is within the method's error."], "host_values": {"vacuum": "Energies count from the mean of the two faces' vacuum levels. In HSE06 that of the S face, at positive z, lies 0.74 eV above the Se face's.", "lattice_constants_Å": {"HSE06": [3.222], "r²SCAN+rVV10": [3.234], "rev-vdW-DF2": [3.238]}, "bonds_in_HSE06_Å": {"W–S": [2.41], "W–Se": [2.52]}, "band_gap_eV": {"HSE06": 2.24, "screened hybrid": 2.76, "r²SCAN+rVV10": 1.85, "rev-vdW-DF2": 1.74, "r²SCAN+rVV10 with spin–orbit coupling": 1.58, "G₀W₀ from r²SCAN, on HSE06's structure": 2.54}, "valence_band_from_the_vacuum_eV": {"HSE06": -5.82, "screened hybrid": -6.12, "r²SCAN+rVV10": -5.67, "rev-vdW-DF2": -5.64, "r²SCAN+rVV10 with spin–orbit coupling": -5.43}, "static_screening_length_in_r²SCAN+rVV10_Å": 41.2, "formation_energy_eV_per_formula_unit": {"HSE06": -2.31, "r²SCAN+rVV10": -2.05, "rev-vdW-DF2": -1.95}}, "formation_energy_when_neutral_eV": {"from α-S": {"HSE06": 6.62, "r²SCAN+rVV10": 6.69, "rev-vdW-DF2": 6.36}}, "energy_to_part_it_into_its_two_neutral_defects_eV": {"HSE06": -0.01, "r²SCAN+rVV10": 0.01, "rev-vdW-DF2": 0.0}, "charge_with_the_Fermi_level_at_mid_gap": {"HSE06": "0", "screened hybrid": "0", "r²SCAN+rVV10": "0", "rev-vdW-DF2": "0"}, "charges_stable_within_the_gap": {"HSE06": [0, -1], "screened hybrid": [1, 0, -1]}, "charge_transition_levels": [{"transition": "(+1/0)", "caution": "Some of these results are doubtful; see the notes after them.", "from_the_vacuum_eV": {"HSE06": -6.01, "screened hybrid": -6.0}, "above_the_valence_band_eV": {"HSE06": -0.19, "screened hybrid": 0.12}, "below_the_conduction_band_eV": {"HSE06": 2.43, "screened hybrid": 2.65}, "notes_on_the_results": {"caution": ["The defect overlaps its images, so this value depends on the cell's size."]}}, {"transition": "(0/-1)", "from_the_vacuum_eV": {"HSE06": -3.99, "screened hybrid": -4.03, "r²SCAN+rVV10": -4.04, "rev-vdW-DF2": -4.06, "r²SCAN+rVV10 with spin–orbit coupling": -4.04}, "above_the_valence_band_eV": {"HSE06": 1.83, "screened hybrid": 2.09, "r²SCAN+rVV10": 1.62, "rev-vdW-DF2": 1.58, "r²SCAN+rVV10 with spin–orbit coupling": 1.39}, "below_the_conduction_band_eV": {"HSE06": 0.41, "screened hybrid": 0.68, "r²SCAN+rVV10": 0.23, "rev-vdW-DF2": 0.16, "r²SCAN+rVV10 with spin–orbit coupling": 0.19}}], "agreement_of_the_methods": "HSE06, r²SCAN+rVV10 and rev-vdW-DF2 agree on the sign of the formation energy from the elements, and span 0.33 eV, or 5% of the largest. HSE06, screened hybrid, r²SCAN+rVV10 and rev-vdW-DF2 agree on its charge at mid-gap. From the vacuum, the 2 functionals' (+1/0) levels span 0.01 eV, or 0% of HSE06's gap. From the vacuum, the 4 functionals' (0/-1) levels span 0.07 eV, or 3% of HSE06's gap.", "states": [{"charge": 1, "method": "HSE06", "net_spin_μB": 1, "structure": "A site of S is empty, and around it W–W is 3.04, 3.06 and 3.16 Å, against 3.22 Å in the perfect sheet. A site of S is empty, and around it W–W is 3.05 (×2) and 3.16 Å, against 3.22 Å in the perfect sheet. The two sites are 3.23 Å apart, in one plane of atoms.", "largest_moments_μB": ["W 0.08", "W 0.08", "W 0.08", "W 0.06", "W 0.06"], "one_electron_levels_in_the_gap_eV": {"HSE06": ["1.65 (×2): up, empty, 70% on W, 16% on Se, 14% on S", "1.93: up, empty, 67% on W, 19% on Se, 14% on S", "2.11: up, empty, 77% on W, 12% on Se, 11% on S", "0.25: down, empty, 63% on W, 29% on S, 9% on Se", "1.75 (×2): down, empty, 69% on W, 16% on Se, 15% on S", "2.04: down, empty, 66% on W, 19% on Se, 15% on S"]}, "charge_correction_eV": 0.74, "nearest_atoms": ["W 2.31 -0.50 -0.08", "W 0.72 2.25 -0.08", "W -2.35 2.29 -0.05", "W 0.81 -3.18 -0.05", "W -0.74 -0.43 -0.15", "S 2.20 1.27 1.49", "S -2.22 -1.28 1.48", "S 3.89 -1.39 1.51", "S 0.74 4.06 1.51", "S -3.90 1.40 1.53", "S -0.74 -4.08 1.53", "S 2.37 -4.10 1.52", "S -2.37 4.11 1.52", "Se -0.83 1.39 -1.83", "Se 0.79 -1.41 -1.83"]}, {"charge": 0, "method": "HSE06", "net_spin_μB": 0, "structure": "A site of S is empty, and around it W–W is 3.03, 3.05 and 3.15 Å, against 3.22 Å in the perfect sheet. A site of S is empty, and around it W–W is 3.03, 3.05 and 3.15 Å, against 3.22 Å in the perfect sheet. The two sites are 3.23 Å apart, in one plane of atoms.", "one_electron_levels_in_the_gap_eV": {"HSE06": ["1.76 (×2): empty, 69% on W, 17% on Se, 14% on S", "2.04: empty, 66% on W, 20% on Se, 15% on S"], "r²SCAN+rVV10 with spin–orbit coupling": ["1.06 (×2): empty", "1.24 (×2): empty", "1.36 (×2): empty"]}, "nearest_atoms": ["W 2.30 -0.51 -0.09", "W 0.71 2.24 -0.09", "W -2.34 2.29 -0.06", "W 0.81 -3.17 -0.07", "W -0.73 -0.42 -0.17", "S 2.21 1.27 1.49", "S -2.22 -1.28 1.47", "S 0.74 4.06 1.50", "S 3.88 -1.38 1.50", "S -3.90 1.40 1.53", "S -0.74 -4.08 1.53", "S -2.36 4.10 1.52", "S 2.37 -4.09 1.52", "Se -0.83 1.39 -1.85", "Se 0.79 -1.41 -1.85"]}, {"charge": -1, "method": "HSE06", "net_spin_μB": 1, "structure": "A site of S is empty, and around it W–W is 2.97, 3.00 and 3.19 Å, against 3.22 Å in the perfect sheet. A site of S is empty, and around it W–W is 2.94, 3.04 and 3.21 Å, against 3.22 Å in the perfect sheet. The two sites are 3.23 Å apart, in one plane of atoms. The sheet bends by 0.1 Å across the cell.", "largest_moments_μB": ["W 0.35", "W 0.29", "W 0.21", "W -0.05"], "one_electron_levels_in_the_gap_eV": {"HSE06": ["0.08: up, filled, 63% on W, 28% on S, 10% on Se", "1.19: up, filled, 70% on W, 17% on Se, 13% on S", "1.99: up, empty, 68% on W, 17% on Se, 15% on S", "2.21: up, empty, 65% on W, 19% on Se, 15% on S", "0.19: down, filled, 65% on W, 26% on S, 9% on Se", "2.02: down, empty, 69% on W, 18% on Se, 13% on S", "2.13: down, empty, 66% on W, 18% on Se, 16% on S"], "r²SCAN+rVV10 with spin–orbit coupling": ["0.95: filled", "1.31: empty", "1.39: empty", "1.53 (×2): empty"]}, "charge_correction_eV": 0.76, "nearest_atoms": ["W 0.68 2.24 -0.10", "W 2.30 -0.56 -0.10", "W 0.85 -3.19 -0.09", "W -2.36 2.34 -0.10", "W -0.66 -0.38 -0.18", "S 2.17 1.24 1.48", "S -2.17 -1.25 1.45", "S 0.72 4.05 1.49", "S 3.89 -1.41 1.50", "S -0.71 -4.08 1.51", "S -3.89 1.43 1.51", "S 2.38 -4.10 1.51", "S -2.37 4.12 1.51", "Se -0.85 1.41 -1.87", "Se 0.79 -1.43 -1.88"]}], "run_times": ["r²SCAN+rVV10 single point in our DFT code (48 atoms): 16 s on 4 vCPUs (AMD EPYC).", "r²SCAN+rVV10 rough relaxations of the search, up to eight in turn, in our DFT code, 14 runs (46 atoms): 34 to 1,131 s each on 4 vCPUs (AMD EPYC, Intel Xeon).", "relaxations with a learned potential, and not DFT (46 atoms): 8 s on one shared H100.", "relaxations with the learned potential PET-MAD, and not DFT (46 atoms): 60 s on 16 vCPUs (Intel Xeon).", "r²SCAN+rVV10 single point in our DFT code, 5 runs (106 to 108 atoms): 33 to 82 s each on 16 vCPUs (AMD EPYC, Intel Xeon).", "r²SCAN+rVV10 relaxation in our DFT code, 8 runs (106 atoms): 38 to 199 s each on 16 vCPUs (AMD EPYC, Intel Xeon).", "HSE06 single point in our DFT code (108 atoms): 14 s on one H200.", "HSE06 relaxation in our DFT code, 3 runs (106 atoms): 14 to 23 s each on one H200.", "HSE06 relaxation in our DFT code, 5 runs (106 atoms): 210 to 869 s each on 16 vCPUs (AMD EPYC, Intel Xeon).", "HSE06 search for a lower electronic state in our DFT code, 5 runs (106 atoms): 37 to 96 s each on one H100.", "screened hybrid single point in our DFT code (108 atoms): 34 s on one H200.", "screened hybrid single point with a search for a lower electronic state in our DFT code, 4 runs (106 atoms): 37 to 117 s each on one H100.", "rev-vdW-DF2 single point in our DFT code (108 atoms): 26 s on 16 vCPUs (AMD EPYC).", "rev-vdW-DF2 relaxation with a search for a lower electronic state in our DFT code, 4 runs (106 atoms): 45 to 234 s each on 16 vCPUs (AMD EPYC, Intel Xeon).", "r²SCAN+rVV10 search for a lower electronic state in our DFT code, 4 runs (106 atoms): 462 to 574 s each on 16 vCPUs (AMD EPYC 9755, Intel Xeon).", "r²SCAN+rVV10 spin–orbit single point in our DFT code (108 atoms): 15 s on one H200.", "r²SCAN+rVV10 spin–orbit single point with a search for a lower electronic state in our DFT code, 3 runs (106 atoms): 19 to 41 s each on one H100."]}